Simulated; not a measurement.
{"material": "CoSn₂ with Pt on 1 of 8 Co sites and Sb on 8 of 16 Sn sites", "family": "alloyed compounds of solder joints and wire bonds", "design": {"compound": "CoSn2", "pad_additive": "Pt", "pad_percent": 10, "solder_additive": "Sb", "solder_percent": 50}, "method": "r²SCAN with PAW at 550 eV and 0.25 eV of Methfessel–Paxton smearing, on a k-mesh that stands for a block about 54 Å wide (80 Å for cells of up to eight atoms). The cell and atoms are relaxed within their starting symmetry, from a measured structure or a listed one that a learned potential may have relaxed. Additives sit where the learned potential PET-MAD, by relaxing candidates, finds them lowest. The elements and rivals were relaxed beforehand in the same way. Where a crystal has no moments and its bands overlap by under 0.4 eV, its gap is given too, in r²SCAN and HSE06, without spin–orbit coupling.", "check_against_measurements": {"summary": "For plain compounds the change of volume passed its check against diffraction, where differences between two missed by 1.6 percentage points (root mean square, 106 crystals), or 2.1 for those of Fe and Co (19). So did an additive's effect on it in alloys without Fe or Co, missing by 0.8 in 10 series. The heat was compared with calorimetry on 52 crystals, and on 11 additions, whose effects it missed by 3.7 kJ for each mole of atoms, against a bar of 2.5, and the energy above rivals is unchecked.", "properties": {"change of volume": {"bar": "missed, with an error in an additive's effect of 1.01 percentage points in alloys with Fe or Co, the only ones that missed, against a bar of 1 and 1.7 for predicting no change", "least_change_taken_as_resolved": "2.2 percentage points"}, "heat of reaction": {"bar": "missed, with an error in a change of 11 kJ for each mole of atoms, against a bar of 8 and 27 for predicting no change", "least_change_taken_as_resolved": "11.1 kJ/mol of atoms"}}}, "no_result": "The electrons did not reach self-consistency.", "run_times": ["search of arrangements with the learned potential PET-MAD (24 atoms): 186 s on 16 vCPUs (AMD EPYC).", "a step, with no result: 4,260 s on 16 vCPUs (Intel Xeon)."]}